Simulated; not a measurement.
{"formula": "V2Ni9Pt", "space_group": "P4/mmm", "property": "optical response and colour of a metal", "method": {"name": "r²SCAN", "program": "dft", "known_error": "In our tests on 21 metals, its reflectance near 633 nm missed the measured one by 4 percentage points in the median, but by 19 to 28 in copper, TiN and AuAl₂, and in an earlier test by 38 in VN."}, "notes": ["The spectrum is that of independent particles, without local fields or spin–orbit coupling. The free electrons' damping isn't calculated, but taken as 0.1 eV. The transitions between bands are smeared by 0.1 eV, and their lifetimes, which would smooth peaks and dips, are left out.", "A reflectance is a flat surface's at normal incidence, and the colour is that of its mirror reflection in daylight. They and ε are means over polarisations. The film is free-standing and has that mean ε, and the sunlight is AM1.5G. The sphere is far smaller than the wavelength, and a value for a range is a mean over photon energy.", "The lowest plasmon is taken as the first energy at which ε₁ rises through zero with an ε₂ under 2, or under 5 if that zero is sharp."], "structure": {"cell": {"a": 3.556, "c": 10.594}, "sites": [["V", "2g", 0, 0, 0.3308], ["Ni", "1c", 0.5, 0.5, 0], ["Ni", "2e", 0, 0.5, 0.5], ["Ni", "2h", 0.5, 0.5, 0.339], ["Ni", "4i", 0, 0.5, 0.1786], ["Pt", "1a", 0, 0, 0]], "relaxed_in": "r²SCAN", "starting_structure": "a calculated one from the Alexandria database"}, "values": {"unscreened_plasma_energy_of_free_electrons_eV": 3.27, "least_unscreened_plasma_energy_over_polarisations_eV": 1.77, "polarisation_of_plasmon_and_onset": "across c", "lowest_plasmon_eV": null, "interband_onset_eV": null, "reflectance_percent": {"450 nm": 70, "550 nm": 71, "633 nm": 70, "650 nm": 70}, "permittivity_at_633_nm": {"ε1": -12, "ε2": 42}, "interband_ε2": {"0.5 eV": 84, "0.75 eV": 105, "1 eV": 90, "1.25 eV": 58, "1.5 eV": 50, "2 eV": 41, "3 eV": 16, "5 eV": 5.7}, "plasmonic_quality_−ε1/ε2_at_633_nm": 0.28, "colour_CIELAB": {"L*": 88, "a*": -1, "b*": 1, "C*": 1}, "sunlight_absorbed_by_an_opaque_piece_percent": 29, "daylight_through_a_10_nm_film_percent": 10, "width_of_hyperbolic_range_eV": 0.0, "absorption_of_a_small_sphere_in_water_um2_per_um3": {"400 to 700 nm": 8.9, "700 to 1350 nm": 2.6}, "mean_interband_ε2_from_800_to_2500_nm": 79}, "ground_state": {"method": "r²SCAN", "program": "dft", "energy_above_hull_meV_per_atom": 49, "magnetic_order": "none"}, "notes_on_the_results": {"notes": ["The free electrons' plasma energy is 3.27 eV (3.8 across c and 1.8 along c). The plasmon is given for light polarised across c, where the crystal conducts best. That polarisation's ε₁ first rises through zero at 0.40 eV, but with an ε₂ of 107 that is too damped to count as a plasmon. That polarisation has no plasmon up to 24 eV.", "Up to 8 eV, the mean ε₂ of the transitions between bands has local peaks of 108 at 0.8 eV and 5.3 at 6.5 eV. For light polarised across c, the ε₂ of the transitions between bands is already over 1 at 0.3 eV, the lowest energy that is looked at, so no onset is given.", "The absorption of a small sphere of it in water has no strong, clear peak between 0.5 and 5 eV, but rises to 91 μm² per μm³ by 5 eV. The sphere's plasmon needs ε₁ near −3.5 and a small ε₂.", "From 0.89 eV to 0.99 eV, ε₁ is negative for one polarisation and positive for another, and that is the widest of several such stretches. But to count as hyperbolic it has to be larger in size than ε₂ in both, and no such range is 0.05 eV wide. Within that stretch it comes nearest at 0.95 eV, where ε is −5.9 + 82i across c and 12 + 132i along c."]}, "run_times": {"this_property": ["r²SCAN single point with independent-particle optics (12 atoms, 432 k-points, 209 bands, k·p interpolation between the k-points): 2.9 min on 4 vCPUs (AMD EPYC)."]}}